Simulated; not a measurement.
{"formula": "La3BiO4Se3", "space_group": "Amm2", "property": "Seebeck coefficient against doping and temperature", "of": {"carriers": "holes"}, "method": {"name": "Boltzmann equation at a constant relaxation time, on r²SCAN's bands with spin–orbit coupling", "program": "The DFT code and BoltzTraP2 26.3.1", "known_error": "In our only tests with gaps over 1 eV in r²SCAN, on three oxides and TiCoSb, whose gaps reach 2.2 eV, it fell short of all 14 measured coefficients, typically by a third. Our checks add no k-points between the lines that a note describes, so a value can occasionally be off by several times what they show, above all where many bands cross near an edge, as in a supercell."}, "notes": ["Each mass is that of one parabolic band with as many holes and the same conductivity or Seebeck coefficient.", "While one sign of carrier conducts, the coefficient depends on how the relaxation time changes with energy, and not on its length. The second set of values has scattering in proportion to the density of states, which in doped crystals missed measurements by more, nearly always falling short, and sometimes had the wrong sign.", "Doping only moves the Fermi level in the static crystal's bands, which is crude at 10²¹ per cm³. Phonon drag and polarons are left out, and whether the crystal can be so doped or so heated isn't calculated.", "The remaining notes are on the crystal's structure and ground state.", "Without spin–orbit coupling, the gap in r²SCAN of a compound of Pb, Bi or Po can be far wider than the real one, as it is in PbTe and Bi₂Te₃.", "With spin–orbit coupling a gap in r²SCAN is usually too narrow, so it needn't be nearer the real one than the gap without."], "caution": "Some of these results are doubtful; see the notes after them.", "structure": {"cell": {"a": 8.495, "b": 4.069, "c": 13.265}, "sites": [["La", "2a", 0, 0, 0], ["La", "4c", 0.2378, 0, 0.3121], ["Bi", "2b", 0.5, 0, 0.9776], ["O", "2a", 0, 0, 0.4127], ["O", "2b", 0.5, 0, 0.3862], ["O", "4c", 0.2494, 0, 0.9084], ["Se", "2a", 0, 0, 0.6892], ["Se", "4c", 0.3534, 0, 0.6407]], "relaxed_in": "r²SCAN", "starting_structure": "a calculated one, made by putting other elements into a structure from the Materials Project or the Crystallography Open Database and relaxing it with the learned potential PET-OMat"}, "values": {"net_doping_per_cm3": [1e+18, 1e+19, 1e+20, 1e+21], "seebeck_coefficient_microvolt_per_K": {"300 K": [562, 366, 184, 99], "600 K": [693, 496, 305, 146], "900 K": [752, 554, 358, 169]}, "seebeck_coefficient_with_scattering_by_density_of_states_microvolt_per_K": {"300 K": [502, 305, 124, 45], "600 K": [606, 409, 220, 104], "900 K": [682, 485, 293, 141]}, "seebeck_coefficient_by_axis_microvolt_per_K": {"a": {"300 K": [580, 385, 214, 145], "600 K": [764, 566, 374, 182], "900 K": [800, 602, 403, 194]}, "b": {"300 K": [558, 361, 175, 49], "600 K": [649, 451, 257, 94], "900 K": [700, 502, 306, 126]}, "c": {"300 K": [527, 330, 146, 61], "600 K": [626, 429, 237, 75], "900 K": [672, 476, 280, 91]}}, "conductivity_over_relaxation_time_1e18_per_ohm_m_s": {"300 K": [0.026, 0.26, 2.6, 27], "600 K": [0.026, 0.26, 2.6, 28], "900 K": [0.026, 0.26, 2.7, 27]}, "conductivity_over_relaxation_time_by_axis_1e18_per_ohm_m_s": {"a": {"300 K": [0.02, 0.2, 2.1, 42], "600 K": [0.031, 0.31, 3.3, 50], "900 K": [0.042, 0.42, 4.3, 52]}, "b": {"300 K": [0.054, 0.54, 5.3, 36], "600 K": [0.045, 0.44, 4.3, 31], "900 K": [0.036, 0.36, 3.5, 27]}, "c": {"300 K": [0.0042, 0.042, 0.36, 2.1], "600 K": [0.0028, 0.028, 0.26, 1.7], "900 K": [0.002, 0.02, 0.19, 1.4]}}, "undoped_seebeck_coefficient_microvolt_per_K": {"900 K": 409}, "undoped_seebeck_coefficient_with_scattering_by_density_of_states_microvolt_per_K": {"900 K": 445}, "undoped_seebeck_coefficient_by_axis_microvolt_per_K": {"a": {"900 K": 772}, "b": {"900 K": 197}, "c": {"900 K": -390}}, "undoped_conductivity_over_relaxation_time_1e18_per_ohm_m_s": {"900 K": 0.00086}, "undoped_conductivity_over_relaxation_time_by_axis_1e18_per_ohm_m_s": {"a": {"900 K": 0.0011}, "b": {"900 K": 0.0013}, "c": {"900 K": 0.00015}}, "undoped_carriers_of_each_sign_per_cm3": {"900 K": 2.3e+16}, "fermi_level_below_the_valence_band_top_eV": {"300 K": [-0.1, -0.04, 0.03, 0.18], "600 K": [-0.27, -0.15, -0.02, 0.16], "900 K": [-0.46, -0.28, -0.1, 0.13]}, "conductivity_mass_in_electron_masses": {"300 K": [1.1, 1.1, 1.1, 1.1], "600 K": [1.1, 1.1, 1.1, 1.0], "900 K": [1.1, 1.1, 1.1, 1.0]}, "seebeck_mass_in_electron_masses": {"300 K": [1.7, 1.7, 1.8, 3.6], "600 K": [2.4, 2.4, 2.5, 2.9], "900 K": [2.5, 2.5, 2.5, 2.4]}, "highest_power_factor_over_relaxation_time_1e10_W_per_m_K2_s": {"300 K": 26, "600 K": 59, "900 K": 77}, "doping_at_that_power_factor_per_cm3": {"300 K": 1e+21, "600 K": 1e+21, "900 K": 1e+21}, "seebeck_coefficient_at_that_power_factor_microvolt_per_K": {"300 K": 99, "600 K": 146, "900 K": 169}, "with_a_coefficient_of_at_least_100_microvolt_per_K": {"highest_power_factor_over_relaxation_time_1e10_W_per_m_K2_s": {"300 K": 26}, "doping_at_that_power_factor_per_cm3": {"300 K": 1e+21}, "seebeck_coefficient_at_that_power_factor_microvolt_per_K": {"300 K": 100}}, "gap_of_these_bands_eV": 1.54}, "ground_state": {"method": "r²SCAN", "program": "dft", "energy_above_hull_meV_per_atom": 25, "magnetic_order": "none"}, "notes_on_the_results": {"notes": ["The bands have a gap of 1.54 eV, against a gap of 1.73 eV without spin–orbit coupling. r²SCAN puts empty f bands too low and filled ones too high, so these results would be unreliable if the narrow f bands of La lay near a band edge, which this calculation doesn't tell.", "Within 0.3 eV of their top, the valence bands have maxima at the zone-boundary point k = (0.5, 0, 0) (one valley) and at the zone-boundary point k = (0.5, 0, 0) (one valley, 0.17 eV lower). Here k is in the reciprocal axes of the conventional cell. Valleys with a barrier of under 15 meV between them count as one. Where two bands cross, the interpolation can make the crossing look like a valley.", "The sums count the calculated bands' states within 1.2 eV of the band edges, with BoltzTraP2's limit on the Fermi function's argument (fd._FD_XMAX) set to 60. For the second set, our script finds the mean squared velocity at each energy in bins of 0.005 meV, on up to eight randomly shifted k-meshes.", "BoltzTraP2 interpolated the bands from 1,249 k-points that symmetry leaves distinct, and misses further points near the edges by about 2 meV. The crystal's lattice planes lie up to 8.5 Å apart, so each k-point near a band edge was put on a line of 12 across the zone, at right angles to those planes. As a check, the sums were repeated with lines of half as many, and with a Fourier series that is smoother from one line to the next, each time with other random shifts. That changes the given tables of Seebeck coefficients and conductivities by 4% or less, with a coefficient's size taken as at least 86 μV/K and at most 500.", "The undoped values hang on the gap, and the coefficient above all on the assumption that electrons and holes have the same relaxation time. At 900 K they hold only for a perfect crystal, since a real one's defects can outnumber so few carriers. At 300 and 600 K so few carriers cross the gap that they aren't given.", "The values without an axis are for grains of all orientations side by side. It can conduct under 5% as well along c as it does at best, so the coefficient there is of little use.", "The highest power factor is sought among the dopings of 10¹⁷ to 10²¹ per cm³ that give the coefficient the carriers' own sign, and leave the Fermi level within 0.5 eV of the gap. At 300, 600 and 900 K it is still rising at one of those limits. At 300 K its coefficient is under 100 μV/K in size, so the carriers' own conduction of heat would leave a poor thermoelectric."]}, "run_times": {"this_property": ["r²SCAN+SOC single point with band energies, 4 runs (11 atoms, 48 k-points): from 8 s (bands at 4 k-points) to 3.4 min (bands at 249 k-points) on 16 vCPUs, summing to 5.7 min.", "r²SCAN+SOC single point with band energies, 4 runs (11 atoms, 48 k-points): from 1.9 min to 4.9 min (both of those: bands at 209 k-points) on 16 vCPUs (Intel Xeon), summing to 14 min.", "BoltzTraP2, band interpolation and Boltzmann transport, 3 runs (11 atoms, 14 bands): from 34 s (990 irreducible k-points) to 39 s (1,249 irreducible k-points) on 4 vCPUs (AMD EPYC), summing to 1.8 min.", "BoltzTraP2, band interpolation and search for valleys (11 atoms, 14 bands, 420 irreducible k-points): 11 s on 4 vCPUs (AMD EPYC).", "Together these used 5.4 vCPU-hours."]}}